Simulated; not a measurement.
{"material": "ZrO2 with Si on 3.12% of the cation sites and Ce on 3.12% of the cation sites, stress-free", "series": ["Fluorite oxides with 1 Si on cation sites and 1 Ce on cation sites, in a cell of 32 formula units, stress-free: the host changes", "ZrO2 with 1 Si on cation sites and 1 X on cation sites, in a cell of 32 formula units, stress-free: the element X changes", "ZrO2 with n Si on cation sites and n Ce on cation sites, in a cell of 32 formula units, stress-free: the number n changes"], "method": "Plane-wave PAW DFT in our DFT code, with static nuclei, in a neutral periodic cell of 32 formula units, Zr30SiCeO64. Structures were searched with the learned potential PET-MAD, which also proposed the steps, and relaxed on r²SCAN+rVV10's forces at the k-point (¼, ¼, ¼). Values in r²SCAN, PBEsol and LDA are each relaxed again in that functional, on its own lattice, and HSE06's are single points on the r²SCAN+rVV10 structures. Energies, gaps and charges are taken on four k-points that include Γ, after a search for lower electronic states, which also tries spin in the main method, and in the others if the gap is narrow. A gap is between the last filled and the first empty level there, a defect's included. The smooth cutoff is centred at 570 eV, or 510 eV in HSE06. The cell's edges are free and its angles held, but for the monoclinic phase's own. The polar phase's long axis is a, its polar and spacer layers alternate along b, and its polar axis is c. Space groups are those of the pure oxides. Each phase was tested for a plateau by relaxing its atoms further, towards 0.001 eV/Å, and then its cell if they moved, and any fall of over 0.5 meV per formula unit was kept. The cations are in one fixed quasi-random arrangement. Coordinations are Hoppe's effective ones, with their weighted bond lengths. The search for the tetragonal phase leans against forms in which Hf and Zr lose their eighth bond, and of two searches for a sevenfold phase, one that keeps it whole is preferred to one that half collapses. Two cells' levels are lined up by the mean electrostatic potential at their O atoms. There is no vibrational, surface or interface energy.", "known_errors": ["The checks against measurements give mean differences, for r²SCAN+rVV10 unless another method is named. Our marks were set beforehand. A value's is in brackets, and changes between compositions or stresses have to be within 50% of their size, with 80% going the right way.", "The polar phase's lattice constants, against measured ones of HfO2 with Ce, Y or Zr and of ZrO2: 0.6% off on 16 values (mark 1%). This met our marks.", "The HSE06 gap, against a film of Hf0.5Zr0.5O2: 6% too high on 1 value (mark 10%). This met our marks.", "The tetragonal phase's energy over the monoclinic's at 0 K, against the heats of that change in hot HfO2 and ZrO2: 28% too high on 2 values (mark 30%); the change is 98% off. This missed our marks.", "Whether the dopants with which one lab found a high remanent polarisation (Y, La, Sr, Ba, Nd, Sm and Er) favour polar over monoclinic HfO2, at 6.25%, more than those with a low one (Al, Ga, In, Mg, Co and Ni): 42 of 42 pairs go the right way. This met our marks. The order within either group wasn't tested.", "Which way HfO2's phases move with more Y, Sr, Ba, Mg or Ce, against experiment: 5 of 6 go the right way. This met our marks. The wrong one is Mg's.", "Other dopants weren't checked, nor the effects of vacancies or strain.", "VASP's r²SCAN+rVV10 differs by 6% on 23 energies (of 36 meV per formula unit on average).", "In undoped crystals, on 33 energies (of 47 meV per formula unit on average), the differences from the RPA are 6% for r²SCAN+rVV10, 33% for r²SCAN, 13% for PBEsol, 35% for LDA and 50% for HSE06.", "A doped cell's stress-free phases are searched twice, the second time harder. So a lower form may remain.", "Another quasi-random arrangement of the dopants changed 84 energies between phases by 24% on average, and 28 meV per formula unit at most."], "energy_over_the_polar_phase_meV_per_formula_unit": {"monoclinic (P2₁/c)": {"r²SCAN+rVV10": -28.9, "r²SCAN": -46.9, "PBEsol": -43.0, "LDA": -27.6, "HSE06": -62.3, "methods_agree_on_the_sign": "yes"}, "antipolar orthorhombic (Pbca)": {"r²SCAN+rVV10": 1.4, "r²SCAN": 6.8, "PBEsol": 4.8, "LDA": 2.1, "HSE06": 10.1, "methods_agree_on_the_sign": "too close to tell"}, "tetragonal (P4₂/nmc)": {"r²SCAN+rVV10": -29.8, "r²SCAN": -24.6, "PBEsol": -23.3, "LDA": -43.6, "HSE06": -22.3, "methods_agree_on_the_sign": "yes"}}, "lowest_of_these": {"r²SCAN+rVV10": "tetragonal or monoclinic (within 2 meV)", "r²SCAN": "monoclinic", "PBEsol": "monoclinic", "LDA": "tetragonal", "HSE06": "monoclinic"}, "r²SCAN+rVV10_over_the_polar_phase_in_two_other_quasi_random_arrangements_searched_once_meV_per_formula_unit": [{"monoclinic": -30.7, "antipolar": 0.2, "tetragonal": -32.4}, {"monoclinic": -27.6, "antipolar": 5.9, "tetragonal": -24.6}], "changes": {"from": "ZrO2, stress-free", "the monoclinic (P2₁/c) phase's energy over the polar phase's, in meV per formula unit": {"r²SCAN+rVV10": 5.3, "r²SCAN": 3.5, "PBEsol": 9.7, "LDA": 11.9, "HSE06": 0.4, "methods_agree_on_the_sign": "too close to tell"}, "the antipolar orthorhombic (Pbca) phase's energy over the polar phase's, in meV per formula unit": {"r²SCAN+rVV10": 15.2, "r²SCAN": 16.8, "PBEsol": 16.0, "LDA": 15.3, "HSE06": 17.5, "methods_agree_on_the_sign": "yes"}, "the tetragonal (P4₂/nmc) phase's energy over the polar phase's, in meV per formula unit": {"r²SCAN+rVV10": -56.6, "r²SCAN": -55.0, "PBEsol": -49.3, "LDA": -53.7, "HSE06": -54.0, "methods_agree_on_the_sign": "yes"}, "the polar phase's gap, in eV": {"r²SCAN+rVV10": -2.08, "r²SCAN": -2.04, "PBEsol": -1.84, "LDA": -1.82, "HSE06": -1.56, "methods_agree_on_the_sign": "yes"}, "the polar phase's last filled and first empty levels, in eV": {"HSE06": [0.05, -1.51]}}, "phases": {"polar orthorhombic (Pca2₁)": {"search": "PET-MAD relaxed 59 starts, of which 58 kept this phase, and r²SCAN+rVV10 refined 3.", "r²SCAN+rVV10": {"a_b_c_A": [5.288, 5.058, 5.085], "volume_per_cation_site_A3": 34.0, "by_element": {"Si": {"coordination": 5.4, "bond_A": 1.825, "bader_charge_e": 3.28}, "Zr": {"coordination": 6.6, "bond_A": 2.14, "bader_charge_e": 2.69}, "Ce": {"coordination": 6.7, "bond_A": 2.259, "bader_charge_e": 2.41}, "O": {"coordination": 3.2, "bond_A": 2.123, "bader_charge_e": -1.35}}, "mean_anion_shifts_from_fluorite_A": {"tetragonal_along_a": 0.372, "polar_along_c": 0.254, "antipolar_along_c": 0.267}, "rms_shift_from_the_pure_phase_A": 0.13}, "r²SCAN": {"a_b_c_A": [5.309, 5.073, 5.099]}, "PBEsol": {"a_b_c_A": [5.271, 5.048, 5.073]}, "LDA": {"a_b_c_A": [5.223, 5.014, 5.034]}, "gap_eV": {"r²SCAN+rVV10": 2.32, "r²SCAN": 2.36, "PBEsol": 2.03, "LDA": 2.08, "HSE06": 3.96}}, "monoclinic (P2₁/c)": {"search": "PET-MAD relaxed 59 starts, of which 59 kept this phase, and r²SCAN+rVV10 refined 3.", "r²SCAN+rVV10": {"a_b_c_A": [5.363, 5.17, 5.183], "angles_deg": [90.0, 90.0, 99.7], "volume_per_cation_site_A3": 35.41, "by_element": {"Si": {"coordination": 4.0, "bond_A": 1.67, "bader_charge_e": 3.29}, "Zr": {"coordination": 6.6, "bond_A": 2.138, "bader_charge_e": 2.68}, "Ce": {"coordination": 6.5, "bond_A": 2.245, "bader_charge_e": 2.41}, "O": {"coordination": 3.2, "bond_A": 2.113, "bader_charge_e": -1.35}}}, "r²SCAN": {"a_b_c_A": [5.377, 5.185, 5.192], "angles_deg": [90.0, 90.0, 99.8]}, "PBEsol": {"a_b_c_A": [5.341, 5.158, 5.183], "angles_deg": [90.0, 90.0, 100.0]}, "LDA": {"a_b_c_A": [5.293, 5.117, 5.15], "angles_deg": [90.0, 90.0, 100.0]}, "gap_eV": {"r²SCAN+rVV10": 2.48, "r²SCAN": 2.45, "PBEsol": 2.22, "LDA": 2.27, "HSE06": 4.11}, "last_filled_and_first_empty_levels'_shifts_from_the_polar_phase_eV": {"HSE06": [-0.01, 0.14]}}, "antipolar orthorhombic (Pbca)": {"search": "PET-MAD relaxed 67 starts, of which 67 kept this phase, and r²SCAN+rVV10 refined 4.", "r²SCAN+rVV10": {"a_b_c_A": [5.251, 5.035, 5.096], "volume_per_cation_site_A3": 33.68, "by_element": {"Si": {"coordination": 4.7, "bond_A": 1.767, "bader_charge_e": 3.27}, "Zr": {"coordination": 6.8, "bond_A": 2.148, "bader_charge_e": 2.69}, "Ce": {"coordination": 6.7, "bond_A": 2.257, "bader_charge_e": 2.41}, "O": {"coordination": 3.3, "bond_A": 2.126, "bader_charge_e": -1.35}}}, "r²SCAN": {"a_b_c_A": [5.261, 5.048, 5.111]}, "PBEsol": {"a_b_c_A": [5.24, 5.025, 5.083]}, "LDA": {"a_b_c_A": [5.202, 4.99, 5.041]}, "gap_eV": {"r²SCAN+rVV10": 2.35, "r²SCAN": 2.31, "PBEsol": 2.1, "LDA": 2.15, "HSE06": 3.98}, "last_filled_and_first_empty_levels'_shifts_from_the_polar_phase_eV": {"HSE06": [0.06, 0.08]}}, "tetragonal (P4₂/nmc)": {"search": "PET-MAD relaxed 51 starts, of which 51 kept this phase, and r²SCAN+rVV10 refined 3.", "r²SCAN+rVV10": {"a_b_c_A": [5.197, 5.088, 5.084], "volume_per_cation_site_A3": 33.61, "by_element": {"Si": {"coordination": 4.0, "bond_A": 1.676, "bader_charge_e": 3.3}, "Zr": {"coordination": 6.6, "bond_A": 2.151, "bader_charge_e": 2.7}, "Ce": {"coordination": 7.7, "bond_A": 2.298, "bader_charge_e": 2.42}, "O": {"coordination": 3.2, "bond_A": 2.125, "bader_charge_e": -1.35}}, "rms_shift_from_the_pure_phase_A": 0.15, "share_of_Hf_and_Zr_with_eight_bonds_of_those_that_vacancies_allow": 1}, "r²SCAN": {"a_b_c_A": [5.229, 5.097, 5.095]}, "PBEsol": {"a_b_c_A": [5.169, 5.078, 5.072]}, "LDA": {"a_b_c_A": [5.047, 5.075, 5.046]}, "gap_eV": {"r²SCAN+rVV10": 2.65, "r²SCAN": 2.59, "PBEsol": 2.36, "LDA": 2.48, "HSE06": 4.18}, "last_filled_and_first_empty_levels'_shifts_from_the_polar_phase_eV": {"HSE06": [-0.16, 0.06]}}, "non-polar orthorhombic (Pbcn)": {"search": "PET-MAD relaxed 51 starts, of which 48 kept this phase, and r²SCAN+rVV10 refined 2.", "not_found": "In r²SCAN+rVV10 it relaxed to a structure nearer to the tetragonal phase. It ended 0.15 Å rms from the pure tetragonal phase, with 0 atoms over 0.7 Å from its sites, and 6% of the way to the polar phase. That end lies at -29.8 meV per formula unit from the polar phase."}}, "r²SCAN+rVV10_structure_of_the_polar_phase": {"cell_A": [[10.576, 0.0, 0.0], [0.0, 10.117, 0.0], [0.0, 0.0, 10.169]], "fractional_positions": {"Si": "0.0328 0.9928 0.0141", "Zr": "0.0150 0.0109 0.4959; 0.9865 0.2309 0.2354; 0.9785 0.2394 0.7536; 0.0144 0.5106 0.9973; 0.0075 0.5038 0.5068; 0.9869 0.7415 0.2501; 0.9851 0.7502 0.7533; 0.2395 0.0077 0.2487; 0.2248 0.0072 0.7577; 0.2619 0.2429 0.0003; 0.2658 0.2385 0.5030; 0.2319 0.5098 0.7472; 0.2645 0.7408 0.0024; 0.2622 0.7461 0.5041; 0.5123 0.0073 0.9981; 0.5146 0.0118 0.4996; 0.4900 0.2400 0.2473; 0.4818 0.2456 0.7492; 0.5164 0.5107 0.9960; 0.5161 0.5101 0.5000; 0.4880 0.7432 0.2519; 0.4825 0.7429 0.7496; 0.7359 0.0043 0.2468; 0.7296 0.0110 0.7458; 0.7614 0.2436 0.9953; 0.7686 0.2429 0.4926; 0.7377 0.5057 0.2481; 0.7363 0.5122 0.7486; 0.7662 0.7507 0.0029; 0.7662 0.7441 0.4995", "Ce": "0.2392 0.5009 0.2588", "O": "0.1401 0.1318 0.1205; 0.1173 0.1460 0.3735; 0.1339 0.1471 0.6331; 0.0796 0.1142 0.8869; 0.0697 0.3966 0.1651; 0.1760 0.4073 0.4473; 0.0624 0.4124 0.6858; 0.1787 0.4036 0.9219; 0.1310 0.6467 0.1251; 0.1103 0.6441 0.3820; 0.1326 0.6467 0.6285; 0.1148 0.6467 0.8768; 0.0636 0.9112 0.1661; 0.1807 0.9091 0.4229; 0.0668 0.9090 0.6713; 0.1757 0.9130 0.9446; 0.3898 0.1024 0.1257; 0.3675 0.1086 0.3746; 0.3831 0.1079 0.6256; 0.3513 0.1124 0.8746; 0.3228 0.3300 0.1712; 0.4246 0.3499 0.4177; 0.3179 0.3447 0.6754; 0.4306 0.3442 0.9270; 0.3925 0.6124 0.1234; 0.3699 0.6165 0.3823; 0.3840 0.6096 0.6265; 0.3625 0.6069 0.8759; 0.3170 0.8391 0.1814; 0.4313 0.8467 0.4296; 0.3111 0.8433 0.6833; 0.4264 0.8448 0.9251; 0.6405 0.1392 0.1236; 0.6172 0.1434 0.3730; 0.6339 0.1487 0.6228; 0.5996 0.1417 0.8753; 0.5704 0.4068 0.1727; 0.6782 0.4070 0.4235; 0.5673 0.4122 0.6773; 0.6813 0.4105 0.9218; 0.6405 0.6424 0.1237; 0.6168 0.6431 0.3741; 0.6355 0.6453 0.6240; 0.6132 0.6473 0.8741; 0.5692 0.9061 0.1746; 0.6821 0.9101 0.4260; 0.5628 0.9100 0.6763; 0.6811 0.9106 0.9263; 0.9066 0.0932 0.0940; 0.8679 0.1052 0.3614; 0.8844 0.1088 0.6147; 0.8362 0.1347 0.8518; 0.8191 0.3324 0.1761; 0.9316 0.3419 0.4168; 0.8200 0.3518 0.6631; 0.9261 0.3514 0.9227; 0.8877 0.6031 0.1282; 0.8631 0.6075 0.3774; 0.8850 0.6144 0.6292; 0.8644 0.6224 0.8783; 0.8172 0.8363 0.1832; 0.9322 0.8448 0.4265; 0.8173 0.8454 0.6791; 0.9406 0.8728 0.9372"}}, "run_times": ["one phase's search with PET-MAD, and its r²SCAN+rVV10 relaxations in our DFT code, 20 runs (96 atoms): 142 to 615 s each on 8 vCPUs (AMD EPYC, AMD EPYC 9755, Intel Xeon).", "tighter r²SCAN+rVV10 relaxations of the phases in our DFT code, 12 runs (96 atoms): 63 to 103 s each on 8 vCPUs (AMD EPYC 9755).", "r²SCAN+rVV10 single points in our DFT code, with a search for lower electronic states and Bader charges (96 atoms): 2,265 s on 8 vCPUs (AMD EPYC 9755).", "the phases, bands and saddle relaxed again in r²SCAN, in our DFT code, with steps from PET-MAD (96 atoms): 2,039 s on 8 vCPUs (AMD EPYC 9755).", "tighter r²SCAN relaxations of the phases in our DFT code (96 atoms): 279 s on 8 vCPUs (AMD EPYC 9755).", "r²SCAN single points in our DFT code, with a search for lower electronic states (96 atoms): 873 s on 8 vCPUs (AMD EPYC 9755).", "the phases, bands and saddle relaxed again in PBEsol, in our DFT code, with steps from PET-MAD (96 atoms): 1,549 s on 8 vCPUs (AMD EPYC 9755).", "tighter PBEsol relaxations of the phases in our DFT code (96 atoms): 162 s on 8 vCPUs (AMD EPYC 9755).", "PBEsol single points in our DFT code, with a search for lower electronic states (96 atoms): 428 s on 8 vCPUs (AMD EPYC 9755).", "the phases, bands and saddle relaxed again in LDA, in our DFT code, with steps from PET-MAD (96 atoms): 1,468 s on 8 vCPUs (AMD EPYC 9755).", "tighter LDA relaxations of the phases in our DFT code (96 atoms): 197 s on 8 vCPUs (AMD EPYC 9755).", "LDA single points in our DFT code, with a search for lower electronic states (96 atoms): 346 s on 8 vCPUs (AMD EPYC 9755).", "HSE06 single points in our DFT code, with a search for lower electronic states, 2 runs (96 atoms): 26 to 80 s each on one H100.", "r²SCAN+rVV10 single points in our DFT code, with a search for lower electronic states, 2 runs (96 atoms): 238 to 314 s each on 8 vCPUs (AMD EPYC 9755)."]}